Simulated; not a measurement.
{"formula": "BaMg(CO3)2", "space_group": "R-3", "property": "elastic stiffness", "method": {"name": "r²SCAN, from the stresses under strains of about 1% with the atoms relaxed, at 0 K", "program": "dft", "known_error": "In our tests of r²SCAN on semiconductors and insulators without moments, the bulk modulus was typically 6% from the measured one (167 crystals), and the shear modulus 4%, mostly too high (57)."}, "notes": ["The constants are the independent ones, in Voigt's notation, with x along a and y in the plane of a and b.", "The first three moduli are a polycrystal's, as Hill's means of Reuss's and Voigt's bounds, and they give the sound speeds and the Debye temperature. The hydrostatic bulk modulus is a single crystal's, in the limit of zero pressure. The minimum conductivity is Cahill's estimate of what vibrations alone would carry in the same solid fully disordered, at high temperature, and isn't the crystal's.", "An elastically stable crystal can still have unstable vibrations.", "The remaining notes are on the crystal's structure and ground state.", "The gap in r²SCAN is typically 20 to 30% too narrow, by our tests."], "caution": "Some of these results are doubtful; see the notes after them.", "values": {"bulk_modulus_GPa": 76.9, "shear_modulus_GPa": 35.0, "young_modulus_GPa": 91.3, "poisson_ratio": 0.3, "elastically_stable": true, "elastic_constants_GPa": {"C11": 199, "C12": 66.9, "C13": 45.0, "C33": 73.7, "C44": 20.6, "C14": 11.1, "C15": -7.4}, "density_g_per_cm3": 3.84, "hydrostatic_bulk_modulus_GPa": 66.6, "bulk_modulus_bounds_GPa": [66.6, 87.2], "shear_modulus_bounds_GPa": [27.7, 42.4], "universal_anisotropy_index": 3.0, "bulk_over_shear_modulus": 2.19, "young_moduli_along_x_y_z_GPa": [148, 148, 58.5], "linear_compressibilities_along_x_y_z_per_TPa": [1.85, 1.85, 11.3], "longitudinal_sound_speed_km_per_s": 5.67, "transverse_sound_speed_km_per_s": 3.02, "mean_sound_speed_km_per_s": 3.38, "debye_temperature_K": 437, "minimum_lattice_thermal_conductivity_W_per_m_K": 1.2}, "measured": ["Measured on BaMg(CO3)2 (R-3c): bulk modulus 66.2 GPa (single crystal, single-crystal X-ray diffraction in a diamond-anvil cell).", "Measured on BaMg(CO3)2 (norsethite, R32): density 3.84 g/cm³ (calculated from lattice constants, X-ray density).", "Measured on BaMg(CO3)2 (norsethite): density 3.84 g/cm³.", "Measured on BaMg(CO3)2 (norsethite): density 3.84 g/cm³ (calculated from X-ray cell)."], "structure": {"cell": {"a": 5.031, "c": 16.669}, "sites": [["Ba", "3a", 0, 0, 0], ["Mg", "3b", 0, 0, 0.5], ["C", "6c", 0, 0, 0.2395], ["O", "18f", 0.0408, 0.4908, 0.9083]], "relaxed_in": "r²SCAN", "starting_structure": "a calculated one from the Alexandria database"}, "ground_state": {"method": "r²SCAN", "program": "dft", "energy_above_hull_meV_per_atom": 2, "magnetic_order": "none"}, "notes_on_the_results": {"notes": ["The crystal is so anisotropic that its polycrystal's shear modulus, and what follows from that, is only a rough guide."]}, "run_times": {"this_property": ["r²SCAN relaxation in a fixed cell for the elastic constants, 5 runs (10 atoms, 196 k-points): from 3 s (1 step) to 25 s (4 steps) on 16 vCPUs, summing to 66 s."]}}